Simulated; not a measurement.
{"conductor": "Rh (fcc)", "boundary": "Σ11 (113)[1-10] symmetric tilt boundary", "disorientation_deg": 50.5, "guest": "W", "series": ["The resistance that guests add to the Σ11 (113)[1-10] symmetric tilt boundary of Rh (fcc)", "The resistance that W adds to conductors' grain boundaries"], "method": "Landauer transmission at zero bias between two semi-infinite perfect crystals, from plane-wave PAW DFT in our DFT code, in r²SCAN, PBEsol and LAK (the meta-GGA of Lebeda, Aschebrock and Kümmel), all on one structure. The junction's potential comes from a slab of 45 atoms, with about 15 Å or more of each crystal, k-points that span 38 Å or more, a Gaussian smearing of 0.1 eV and no search for lower electronic states. Each crystal's potential comes from a bulk run of its own. The plane waves fade out smoothly around 450 eV in r²SCAN, 360 eV in PBEsol and 570 eV in LAK. The conductance per area, G, is averaged over the electrons' energies at 300 K, with the atoms at rest, and is summed over 1,349 inequivalent k-points in r²SCAN, which the program refined. With G₁ and G₂ the perfect crystals' ballistic conductances, the specific resistance is 1/G − (1/G₁ + 1/G₂)/2, a formula that takes the arriving electrons' directions to be randomised. 1 fΩ m² is 10⁻¹⁵ Ω m². Those sizes and methods are of the cell with 8.35 guests per nm². The clean boundary has the same cutoffs, in its own repeat.", "structure_found_by": "The clean boundary is flat, ordered and at 0 K. 3,020 trials on interatomic potentials, ranked by the learned potential PET-MAD, proposed its forms. r²SCAN relaxed the best in a periodic bicrystal, whose boundaries are about 14 Å apart, and this is the lowest that ended soundly, or the simplest that ties with it. It was then set between two perfect crystals at r²SCAN's lattice, which were held at the offset of that bicrystal's grains, and r²SCAN relaxed the 22 Å between them again, in a slab with about 7 Å or more of each. At 1.19 guests per nm², a learned potential proposed the guest's sites, r²SCAN relaxed 4 of them, and the lowest sound one was taken. Each denser cell starts from that site in a smaller repeat, with no new search, so it needn't be the lowest form at its coverage, and whether it would form wasn't calculated. Every cell was relaxed as a bicrystal with guests at one of its two boundaries, whose grains could part and slide, and then between perfect crystals as the clean one was. The guests are an ordered array, and not a random one. The dilute guest had no moment over 0.1 μB, so no cell has spin.", "tests": "On 15 ordered grain boundaries in 11 conductors, 25 Å of each crystal in the slab changed the resistance by at most 0.5%. Relaxing a region about 10 Å thicker around each of those boundaries changed its resistance by at most 2%. As a second code, SIESTA with TBtrans repeated 200 of our smaller ordered boundaries in PBEsol, on the same structures and by the same formula. Of those, 95 had a guest, and 183 were drawn at random. It gave no result on 2 more. Our DFT code's whole resistance differed from SIESTA's by a median 1.3%, and by at most 20%. In seven null tests, in which the guest was the host's own atom in a shaken supercell, the resistance came within 1.5% of the clean boundary's, and our margin for a real change is twice that. Without the refined run, what the guests add in the main method moved by a median 0.2% of the clean boundary's resistance, and by at most 3%, in 51 cells of 19 cases. A null test at copper's coherent twin was then 3.6% off, so without that run the margin is 7% at a boundary that reflects under a tenth.", "lab_check": "We found no usable measurement of what a known amount of an impurity adds to a boundary's resistance. On elemental metals' clean boundaries this method missed its lab check, as in earlier studies, since real polycrystals resisted up to several times as much.", "the_dilute_site": {"about": "In r²SCAN, PBEsol and RPBE, on r²SCAN's structures, scaled to each method's lattice, at a fixed length and at 0 K. A negative energy favours the boundary over the guest's lowest site in the bulk. In 20 tests, twice the area moved such an energy by about 0.04 eV on average (3 to 6% of the mean size), and by 0.2 eV at most. The lab check above isn't of these energies.", "sort": "in place of Rh", "distance_from_the_boundary's_plane_A": 2.3, "segregation_energy_eV": {"r²SCAN": -0.01, "PBEsol": -0.01, "RPBE": -0.01}}, "by_coverage": [{"guests_per_nm2": 1.19, "guests'_spacing_along_their_rows_and_between_those_A": [8.9, 9.4], "doubts": ["Some of these results are doubtful; see the notes after them."], "results": {"r²SCAN": {"specific_resistance_fOhm_m2": 0.248, "conductance_per_fOhm_m2": 1.49, "perfect_crystal's_ballistic_conductance_per_fOhm_m2": 2.36, "percent_of_channels_reflected": 36.9, "program's_estimate_of_the_k_sum's_error_in_the_conductance_percent": 0.9}, "PBEsol": {"specific_resistance_fOhm_m2": 0.254, "conductance_per_fOhm_m2": 1.472, "perfect_crystal's_ballistic_conductance_per_fOhm_m2": 2.35, "percent_of_channels_reflected": 37.3, "program's_estimate_of_the_k_sum's_error_in_the_conductance_percent": 0.9}, "LAK": {"specific_resistance_fOhm_m2": 0.242, "conductance_per_fOhm_m2": 1.51, "perfect_crystal's_ballistic_conductance_per_fOhm_m2": 2.38, "percent_of_channels_reflected": 36.5, "program's_estimate_of_the_k_sum's_error_in_the_conductance_percent": 0.9}}, "clean_boundary's_specific_resistance_fOhm_m2": {"r²SCAN": 0.194, "PBEsol": 0.201, "LAK": 0.186}, "added_resistance_fOhm_m2": {"r²SCAN": 0.054, "PBEsol": 0.052, "LAK": 0.056}, "added_as_percent_of_the_clean": {"r²SCAN": 28, "PBEsol": 26, "LAK": 30}, "agreement": "All 3 methods with a value have it raise the resistance, by 26% to 30%.", "in_r²SCAN": {"guest's_neighbours_within_1.25_times_its_shortest_bonds_A": {"Rh": [2.62, 2.62, 2.62, 2.67, 2.67, 2.68, 2.68, 2.7, 2.7, 2.71, 2.71, 2.71]}, "widening_over_the_clean_boundary_A": 0.01, "grains'_slide_from_the_start_A": 0.0, "largest_change_in_a_distance_under_3.5_A_from_the_start_A": 0.01, "guest's_Bader_charge_e": 1.18}, "notes_on_the_results": {"doubts": ["In r²SCAN and PBEsol and LAK this cell or the clean one lacks the second, refined self-consistent run, so their difference is less sure."]}}, {"guests_per_nm2": 2.78, "guests'_spacing_along_their_rows_and_between_those_A": [6.0, 6.0], "doubts": ["Some of these results are doubtful; see the notes after them."], "results": {"r²SCAN": {"specific_resistance_fOhm_m2": 0.312, "conductance_per_fOhm_m2": 1.359, "perfect_crystal's_ballistic_conductance_per_fOhm_m2": 2.36, "percent_of_channels_reflected": 42.4, "program's_estimate_of_the_k_sum's_error_in_the_conductance_percent": 0.8}, "PBEsol": {"specific_resistance_fOhm_m2": 0.318, "conductance_per_fOhm_m2": 1.344, "perfect_crystal's_ballistic_conductance_per_fOhm_m2": 2.34, "percent_of_channels_reflected": 42.7, "program's_estimate_of_the_k_sum's_error_in_the_conductance_percent": 0.9}, "LAK": {"specific_resistance_fOhm_m2": 0.307, "conductance_per_fOhm_m2": 1.376, "perfect_crystal's_ballistic_conductance_per_fOhm_m2": 2.38, "percent_of_channels_reflected": 42.3, "program's_estimate_of_the_k_sum's_error_in_the_conductance_percent": 0.9}}, "clean_boundary's_specific_resistance_fOhm_m2": {"r²SCAN": 0.194, "PBEsol": 0.201, "LAK": 0.186}, "added_resistance_fOhm_m2": {"r²SCAN": 0.118, "PBEsol": 0.116, "LAK": 0.121}, "added_as_percent_of_the_clean": {"r²SCAN": 61, "PBEsol": 58, "LAK": 65}, "agreement": "All 3 methods with a value have it raise the resistance, by 58% to 65%.", "in_r²SCAN": {"guest's_neighbours_within_1.25_times_its_shortest_bonds_A": {"Rh": [2.62, 2.62, 2.62, 2.65, 2.65, 2.69, 2.69, 2.7, 2.71, 2.71, 2.72, 2.72]}, "widening_over_the_clean_boundary_A": 0.02, "grains'_slide_from_the_start_A": 0.02, "largest_change_in_a_distance_under_3.5_A_from_the_start_A": 0.07, "guest's_Bader_charge_e": 1.18}, "notes_on_the_results": {"doubts": ["In r²SCAN and PBEsol and LAK this cell or the clean one lacks the second, refined self-consistent run, so their difference is less sure."]}}, {"guests_per_nm2": 8.35, "guests'_spacing_along_their_rows_and_between_those_A": [2.7, 4.5], "doubts": ["Some of these results are doubtful; see the notes after them."], "results": {"r²SCAN": {"specific_resistance_fOhm_m2": 0.749, "conductance_per_fOhm_m2": 0.8521, "perfect_crystal's_ballistic_conductance_per_fOhm_m2": 2.36, "percent_of_channels_reflected": 63.8, "program's_estimate_of_the_k_sum's_error_in_the_conductance_percent": 0.8}, "PBEsol": {"specific_resistance_fOhm_m2": 0.733, "conductance_per_fOhm_m2": 0.8624, "perfect_crystal's_ballistic_conductance_per_fOhm_m2": 2.34, "percent_of_channels_reflected": 63.2, "program's_estimate_of_the_k_sum's_error_in_the_conductance_percent": 0.8}, "LAK": {"specific_resistance_fOhm_m2": 0.775, "conductance_per_fOhm_m2": 0.8369, "perfect_crystal's_ballistic_conductance_per_fOhm_m2": 2.38, "percent_of_channels_reflected": 64.9, "program's_estimate_of_the_k_sum's_error_in_the_conductance_percent": 0.8}}, "clean_boundary's_specific_resistance_fOhm_m2": {"r²SCAN": 0.194, "PBEsol": 0.201, "LAK": 0.186}, "added_resistance_fOhm_m2": {"r²SCAN": 0.555, "PBEsol": 0.531, "LAK": 0.589}, "added_as_percent_of_the_clean": {"r²SCAN": 286, "PBEsol": 264, "LAK": 317}, "agreement": "All 3 methods with a value have it raise the resistance, by 264% to 317%.", "in_r²SCAN": {"guest's_neighbours_within_1.25_times_its_shortest_bonds_A": {"Rh": [2.62, 2.66, 2.66, 2.72, 2.72, 2.73, 2.73, 2.73, 2.73, 2.73], "W": [2.69, 2.69]}, "widening_over_the_clean_boundary_A": 0.07, "grains'_slide_from_the_start_A": 0.03, "largest_change_in_a_distance_under_3.5_A_from_the_start_A": 0.05, "guest's_Bader_charge_e": 0.92}, "notes_on_the_results": {"doubts": ["In r²SCAN and PBEsol and LAK this cell or the clean one lacks the second, refined self-consistent run, so their difference is less sure."]}}], "the_boundary": {"about": "In r²SCAN, for the clean boundary in the periodic bicrystal. A bond joins atoms within 3.24 Å. An atom is disturbed if its neighbours lie, as a root mean square, over a tenth of the shortest bond from their places in either grain.", "lattice_constants_A": [3.801, 3.801, 3.801], "energy_J_m2": 0.515, "excess_volume_A3_per_A2": 0.12, "repeat's_area_A2": 12.0, "the_boundary's_plane_is": "a mirror", "disturbed_atoms_per_nm2": 25.0, "net_bonds_missing_per_nm2": 8.3, "shortest_distances_A": {"bicrystal": {"Rh–Rh": 2.53}, "bulk": {"Rh–Rh": 2.69}}}, "structure_at_8.35_guests_per_nm2": {"guest's_place_among_the_atoms_between_counted_from_0": 7, "repeat_in_the_plane_A": [[2.6874, 0.0, 0.0], [1.3437, 4.4566, 0.0]], "lower_crystal": {"fills_the_heights_below_A": 2.914, "vectors_A": [[-2.6874, 0.0, 0.0], [1.3437, -4.4566, 0.0], [1.3437, -2.0257, 1.1459]], "atoms_A": [["Rh", 1.342, 0.0, 6.924]]}, "atoms_between_A": [["Rh", 1.342, 1.618, 3.488], ["Rh", 1.342, 4.05, 4.631], ["Rh", 2.686, 2.024, 5.782], ["Rh", 1.342, -0.002, 6.91], ["Rh", 1.342, 2.446, 8.083], ["Rh", 2.686, 0.432, 9.249], ["Rh", 2.686, 2.834, 10.378], ["W", 1.342, 0.815, 11.6], ["Rh", 1.342, 3.225, 12.635], ["Rh", 2.686, 1.203, 13.939], ["Rh", 1.342, 3.237, 15.188], ["Rh", 1.342, 0.784, 16.28], ["Rh", 2.686, 2.802, 17.44], ["Rh", 2.686, 0.382, 18.582], ["Rh", 1.342, 2.41, 19.729], ["Rh", 2.686, 4.435, 20.868], ["Rh", 2.686, 2.002, 22.017], ["Rh", 1.342, 4.027, 23.165], ["Rh", 1.342, 1.595, 24.306]], "upper_crystal": {"fills_the_heights_above_A": 24.886, "vectors_A": [[2.6874, 0.0, 0.0], [-1.3437, 4.4566, 0.0], [-1.3437, 2.0257, 1.1459]], "atoms_A": [["Rh", 1.342, -0.026, 20.875]]}}, "notes_on_the_results": {"doubts": ["In r²SCAN the guest hardly binds to this boundary, if at all, so it wouldn't gather there. Its site lies 2.3 Å from the plane."]}, "run_times": ["r²SCAN relaxation between two leads, in our DFT code, 2 runs (31 atoms): 23 to 49 s each on 16 vCPUs (AMD EPYC).", "r²SCAN relaxation of a bicrystal and its third vector, in our DFT code (168 atoms): 178 s on 32 vCPUs (AMD EPYC).", "r²SCAN relaxation of a bicrystal and its third vector, in our DFT code (168 atoms): 12 s on one H200.", "r²SCAN relaxation between two leads, in our DFT code, 2 runs (93 to 217 atoms): 418 to 2,991 s each on 32 vCPUs (Intel Xeon).", "r²SCAN transmission in our DFT code (315 atoms): 511 s on one H100.", "PBEsol transmission in our DFT code (315 atoms): 410 s on one H100.", "LAK transmission in our DFT code (315 atoms): 634 s on one H100.", "r²SCAN transmission in our DFT code, 2 runs (45 atoms): 220 to 506 s each on 16 vCPUs (AMD EPYC).", "PBEsol transmission in our DFT code, 2 runs (45 atoms): 191 to 790 s each on 16 vCPUs (AMD EPYC).", "LAK transmission in our DFT code, 2 runs (45 atoms): 783 to 866 s each on 16 vCPUs (AMD EPYC, Intel Xeon).", "r²SCAN relaxation of a bicrystal and its third vector, in our DFT code, 4 runs (24 to 72 atoms): 20 to 108 s each on 16 vCPUs (AMD EPYC).", "r²SCAN transmission in our DFT code (135 atoms): 3,378 s on 32 vCPUs (Intel Xeon).", "PBEsol transmission in our DFT code (135 atoms): 2,390 s on 32 vCPUs (Intel Xeon).", "LAK transmission in our DFT code (135 atoms): 1,943 s on 32 vCPUs (Intel Xeon)."]}